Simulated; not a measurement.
{"formula": "Ge5Si11", "space_group": "Cm", "property": "point defect", "of": {"defect": "interstitial H"}, "method": {"name": "HSE06 supercell at one k-point, with the atoms held where r²SCAN left them after a search in PBEsol, and corrected for its size", "program": "VASP 6.6.1, with our DFT code for the band gap and the permittivities, and pydefect 0.10.1 for the correction", "known_error": "Hydrogen's levels were 0.09 eV from measured ones on average in eight semiconductors."}, "notes": ["Charges from +1 to −1 were calculated, in a supercell of 96 atoms whose images lie 11.7 Å apart. There, at one mean-value k-point, away from Γ, VASP relaxed 14 defect structures with PBEsol, and then, with r²SCAN, the best at each charge that the defect held. A relaxation stops, often at its first step in the second functional, once it is predicted to gain under 4 meV more in the first or 8 meV in the second, and that gain is counted. One that runs out of steps may have up to 50 meV left. The size correction (after Kumagai and Oba) uses a static permittivity of 12.6 to 12.7 by axis.", "Only its likeliest places were calculated, so a lower one may have been missed. Only the nearest neighbours are listed, so longer bonds may be left out."], "structure": {"cell": {"a": 27.809, "b": 3.895, "c": 13.492, "beta": 113.83}, "sites": [["Ge", "2a", 0, 0, 0], ["Ge", "2a", 0.028, 0, 0.3565], ["Ge", "2a", 0.1241, 0, 0.4375], ["Ge", "2a", 0.4036, 0, 0.1725], ["Ge", "2a", 0.528, 0, 0.6073], ["Ge", "2a", 0.6534, 0, 0.0443], ["Ge", "2a", 0.7478, 0, 0.6263], ["Ge", "2a", 0.7795, 0, 0.4808], ["Ge", "2a", 0.8702, 0, 0.0582], ["Ge", "2a", 0.9038, 0, 0.9169], ["Si", "2a", 0.0295, 0, 0.8557], ["Si", "2a", 0.1222, 0, 0.9321], ["Si", "2a", 0.1537, 0, 0.7935], ["Si", "2a", 0.1549, 0, 0.2944], ["Si", "2a", 0.2475, 0, 0.3697], ["Si", "2a", 0.2467, 0, 0.8731], ["Si", "2a", 0.279, 0, 0.2312], ["Si", "2a", 0.2797, 0, 0.7366], ["Si", "2a", 0.372, 0, 0.3137], ["Si", "2a", 0.3721, 0, 0.8071], ["Si", "2a", 0.4039, 0, 0.6694], ["Si", "2a", 0.497, 0, 0.7498], ["Si", "2a", 0.4976, 0, 0.2463], ["Si", "2a", 0.5304, 0, 0.1109], ["Si", "2a", 0.623, 0, 0.1881], ["Si", "2a", 0.6228, 0, 0.6863], ["Si", "2a", 0.6539, 0, 0.5482], ["Si", "2a", 0.7482, 0, 0.1236], ["Si", "2a", 0.7762, 0, 0.9805], ["Si", "2a", 0.8741, 0, 0.5619], ["Si", "2a", 0.9033, 0, 0.4206], ["Si", "2a", 0.9959, 0, 0.4966]], "relaxed_in": "r²SCAN", "starting_structure": "a calculated one from the Open Quantum Materials Database"}, "values": {"host_band_gap_eV": 1.05, "stable_charges": [1, -1], "transition_levels": [{"charges": "+1/-1", "above_valence_band_eV": 0.63, "below_conduction_band_eV": 0.42}]}, "ground_state": {"method": "r²SCAN", "program": "our DFT code", "energy_above_hull_meV_per_atom": 7, "magnetic_order": "none"}, "notes_on_the_results": {"notes": ["VASP then ran HSE06 on three of the defect's structures and on the perfect cell, with the atoms held. Those are the states that were stable in r²SCAN or might become so, and the hybrid hasn't tested any other charge. The valence-band top is the perfect cell's highest level, moved by r²SCAN's step from its k-point to the true top, and the gap of 1.0 eV is HSE06's by our DFT code.", "As the Fermi level rises through the gap, the defect's charge goes from +1 to −1. (+1/−1) lies 0.63 eV above the valence-band top and 0.42 eV below the conduction-band bottom. It takes more than one electron at once (negative U), and there the charge 0 lies 0.29 eV higher.", "Counting from the valence-band top, the study from r²SCAN's energies, in the same gap, has (+1/−1) at 0.61 eV.", "At a charge of +1, it has 1 Si at 1.55 Å and 1 Ge at 1.67 Å. At a charge of −1, it has 1 Si at 1.59 Å.", "The remaining notes are on the crystal's structure and ground state.", "At its size, the gap in r²SCAN is typically 20 to 40% too narrow, by our tests, and can be under half the real one."]}, "run_times": {"this_property": ["Our DFT code, r²SCAN single point (32 atoms, 20 k-points): 22 s on 4 vCPUs (AMD EPYC).", "Our DFT code, HSE06 single point with band energies (32 atoms, 20 k-points, bands at 3 k-points): 5.2 min on 32 vCPUs (AMD EPYC).", "Our DFT code, r²SCAN single point with band energies (32 atoms, 48 k-points, bands at 4 k-points): 17 s on 16 vCPUs (AMD EPYC).", "Our DFT code, r²SCAN DFPT Γ-point phonons, permittivity and Born charges with their ground state (32 atoms, 80 k-points, further k-points of its own for the field's response): 23 min on 16 vCPUs (AMD EPYC).", "pydefect, finite-size charge corrections, 16 runs: 2 to 4 s each on 4 vCPUs (AMD EPYC), summing to 38 s.", "Its runs, timed or not, include those on the perfect crystal, and the semilocal search for the defect's structures."]}}